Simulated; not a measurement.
{"formula": "SrCuSn2", "space_group": "Cmcm", "property": "dilute substitutional solute", "of": {"solute": "Al"}, "method": {"name": "r²SCAN supercell, relaxed in a fixed cell and corrected for its strain", "program": "dft", "known_error": "In pure non-magnetic metals, plain r²SCAN missed 22 measured heats of solution by 0.13 eV on average and up to 0.5, 32 changes of volume by 0.6 Å³ and up to 3.8, with transition metals' the worst, and 18 bindings with a vacancy by 0.07 eV and up to 0.2, and all three heats at saturation were 0.3 to 0.7 eV too high; no compound was checked."}, "notes": ["One atom of Al took the place of one of Sn or Cu or Sr in a supercell of 48 atoms that repeats every 10.3 Å, and the atoms were relaxed in the fixed cell. Each of four unlike sites was calculated.", "An element's sites are numbered in the order in which the structure lists them.", "The values leave out spin–orbit coupling."], "structure": {"cell": {"a": 4.616, "b": 19.429, "c": 4.543}, "sites": [["Sr", "4c", 0, 0.1084, 0.25], ["Cu", "4c", 0, 0.3244, 0.25], ["Sn", "4c", 0, 0.4566, 0.25], ["Sn", "4c", 0, 0.7496, 0.25]], "relaxed_in": "r²SCAN", "starting_structure": "a measured one from the Crystallography Open Database"}, "values": {"replaces": "Sn", "site": ["Sn", "4c", 0, 0.7496, 0.25], "heat_of_solution_from_its_element_eV": -0.1, "chemical_potential_of_the_replaced_atom_for_that_heat_from_its_element_eV": -0.27, "heat_of_solution_at_saturation_eV": 0.58, "change_of_volume_Å3_per_solute_atom": -9.0}, "ground_state": {"method": "r²SCAN", "program": "dft", "energy_above_hull_meV_per_atom": 0, "magnetic_order": "none"}, "notes_on_the_results": {"notes": ["Its heat of solution on Sn2 is −0.10 eV, counted from fcc Al (space group Fm-3m), so dissolving it gives off heat. That is for the growth of the host that favours the solute most, with a chemical potential, counted from the element at 0 K, of −0.27 eV for Sn, in equilibrium with solid SrCu₂Sn₂ from the Materials Project and solid SrSn from the Materials Project. The heat would be 0.11 eV on Sn1, 0.21 eV on Cu and 1.68 eV on Sr, in the growth that favours each. So those differences needn't be site preferences. The Al prefers the site of Sn2 to that of Cu by 0.36 eV where the host is grown poorest in Sn, the site of Sn2 to that of Cu by 0.04 eV where it is poorest in Cu, and the site of Sn2 to that of Cu by 0.07 eV where it is poorest in Sr. At saturation the heat on Sn2 is 0.58 eV, with chemical potentials, counted from the elements at 0 K, of −0.63 eV for Al and −0.22 eV for Sn, in equilibrium with solid SrSn₂ (structure by analogy), solid Cu₃Al from the Materials Project and solid SrSn from the Materials Project. That heat depends on how stable solid SrSn₂ really is, for which only a predicted structure was used. The higher the heat at saturation, the less dissolves.", "With the Al on Sn2, relaxing moves the nearest atoms: 4 Cu by 0.10 Å inwards. The Al stays on the site, and as nearest neighbours has 4 Cu at 2.59 to 2.62 Å. By the cell's stress and the host's bulk modulus, each atom of Al would shrink the crystal by 9.0 Å³, or 35% of a mean atom's volume. This state has no moments, and no run started with one on the solute.", "On Sn1 the Al would change the volume by −7.4 Å³, and has 1 Cu at 2.43 Å and 2 Sn at 2.70 Å. On Cu it would change the volume by +10.8 Å³, and has 5 Sn at 2.67 to 2.82 Å. On Sr it would change the volume by −2.6 Å³, ends 1.52 Å off the site, and has 6 Sn at 2.85 to 3.04 Å.", "No site between the atoms was calculated. Each cell was relaxed again after the Al had been pushed 0.3 Å off its place, so that no symmetry could hold it. That gained no more than 0.02 eV. A lower form may still have been missed. Zero-point motion and the entropy of vibrations are left out."]}, "run_times": {"this_property": ["Choice of a supercell: 2 s on 16 vCPUs (Intel Xeon).", "r²SCAN single point, 11 runs: from 45 s (8 atoms, 864 k-points) to 5.2 min (48 atoms, 144 k-points) on 16 vCPUs, summing to 25 min.", "r²SCAN relaxation in a fixed cell, 12 runs (48 atoms, 12 k-points): from 40 s (4 steps) to 88 s (9 steps) on 16 vCPUs (AMD EPYC), summing to 11 min.", "Together these used 9.8 vCPU-hours.", "Its runs, timed or not, include those on the perfect crystal, but not any shared ones behind its elements' energies and its competing phases."]}}